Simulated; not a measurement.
{"formula": "IrAl3", "space_group": "P6_3/mmc", "property": "plasma frequency and Fermi velocity", "method": {"name": "r²SCAN", "program": "The DFT code and BoltzTraP2 26.3.1", "known_error": "In our tests on 28 metals, its plasma frequencies missed the measured ones by 13% in the median and were mostly too high, most of all in the magnets Fe and FeSn, at 1.7 and 2.6 times the measured."}, "notes": ["BoltzTraP2 interpolated the bands from 135 irreducible k-points. The sums over the Fermi surface are at 300 K, without spin–orbit coupling. The plasma frequency is Drude's, unscreened. All electrons are taken to have one mean free path λ, which isn't calculated. Correlations that make electrons heavier are left out."], "structure": {"cell": {"a": 4.271, "c": 7.743}, "sites": [["Ir", "2c", "1/3", "2/3", 0.25], ["Al", "2b", 0, 0, 0.25], ["Al", "4f", "1/3", "2/3", 0.5798]], "relaxed_in": "r²SCAN", "starting_structure": "a calculated one from the Materials Project"}, "values": {"plasma_frequency_eV": 3.45, "rms_fermi_velocity_1e5_m_per_s": 5.52, "resistivity_times_mean_free_path_1e-16_ohm_m2": 27.6, "lowest_plasma_frequency_eV": 3.36, "highest_plasma_frequency_eV": 3.6, "resistivity_times_mean_free_path_along_best_axis_1e-16_ohm_m2": 19.7, "resistivity_times_mean_free_path_along_worst_axis_1e-16_ohm_m2": 34.5}, "ground_state": {"method": "r²SCAN", "program": "dft", "energy_above_hull_meV_per_atom": 0, "magnetic_order": "none"}, "notes_on_the_results": {"notes": ["The plasma frequency is 3.36 eV in the ab plane and 3.60 along c, with a root mean square of 3.45.", "The resistivity times λ is 34.5 × 10⁻¹⁶ Ω m² in the ab plane and 19.7 along c, with a harmonic mean of 27.6."]}, "run_times": {"this_property": ["r²SCAN single point with band energies, 2 runs (8 atoms, 405 k-points): 4 s (bands at 64 k-points) and 6 s (bands at 135 k-points) on 4 vCPUs (AMD EPYC).", "r²SCAN single point with band energies (8 atoms, 405 k-points, bands at 320 k-points): 7 s on 16 vCPUs (AMD EPYC).", "BoltzTraP2, band interpolation and Boltzmann transport, 2 runs (8 atoms, 5 bands): 8 s (64 irreducible k-points) and 10 s (135 irreducible k-points) on 4 vCPUs (AMD EPYC).", "Together these used 3.7 vCPU-minutes."]}}